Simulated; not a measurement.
{"title": "A matched pair for the selective deposition of HfO₂: Hf(MeCp)₂Me(OMe), with SiMe₂(NMe₂)₂ as the inhibitor, on W(110) and on Si₃N₄", "precursor": "Hf(MeCp)₂Me(OMe) [methoxo(methyl)bis(methylcyclopentadienyl)hafnium]", "inhibitor": "SiMe₂(NMe₂)₂ [bis(dimethylamino)dimethylsilane]", "co-reactant": "H₂O [water]", "series": ["Selective deposition: each precursor, after SiMe₂(NMe₂)₂ [bis(dimethylamino)dimethylsilane], on two surfaces. The first is bare W(110), and the second is amorphous Si₃N₄ with 4.3 NH₂ and 4.3 NH per nm²", "Selective deposition: Hf(MeCp)₂Me(OMe) [methoxo(methyl)bis(methylcyclopentadienyl)hafnium], after each inhibitor, on two surfaces. The first is bare W(110), and the second is amorphous Si₃N₄ with 4.3 NH₂ and 4.3 NH per nm²"], "method": "Plane-wave PAW DFT, on periodic slabs. Learned potentials quenched any glass and proposed the poses and paths, and r²SCAN+rVV10 refined the lowest, so it gives the structures, bond lengths and charges. The other functionals' energies are single points on those structures, with hybrids only where the slab has a gap. A lower pose or path may exist, and only a few sorts of first reaction were searched. On a layer those were up to three sorts at what is left of the surface, and one attack on the inhibitor.", "known_errors": "Such calculations failed our test of whether they predict a measured selectivity. A kinetic rule, which we fixed beforehand, turned their energies into a call of growth on one surface, on the other, or with no selectivity. It was right for 22 of 50 published cases (44%), where always saying “no selectivity” is right for 25. Of the 25 selective cases it got 6 and had 3 backwards, and it called 9 of the other 25 selective. Where all the functionals agreed it was right for 19 of 38. On 24 further cases it got 11, as does that same guess. This tests the slabs, the energies and that rule together, and says nothing of any one energy's accuracy. The simpler comparisons of rates that are given here weren't tested themselves, and neither they nor the methods' agreement should be read as a forecast of whether or where a film grows. Each surface is one small, ideal patch, which is taken to stay as it is. A rate is that of the most reactive site that was found, however scarce, so a face with few such sites can seem as reactive as one with many. Steps, grain boundaries, dirt, later reactions, the precursor's decomposition in the gas and the growth of nuclei are left out, so a ratio of first steps' rates isn't a film's selectivity. This method's transition states missed our check against measurements: r²SCAN+rVV10 put 18 of 19, mostly of small molecules on silicon and metals, lower against the gas than experiments do, and was off by 0.38 eV on average (76% of their mean size, or 3.7 decades in a rate at 250 °C), and rev-vdW-DF2 by 0.30 eV (59%). A second check judged r²SCAN+rVV10's mean errors by pass marks that we fixed beforehand. Its measurements are mostly of small molecules, and its desorptions mostly of weakly bound ones, near 200 K. The 55 free-energy barriers to desorption from metals were 22% off, mostly too high, which passes, but is no better than guessing one value for all (rev-vdW-DF2 was 30% off, mostly too low, and misses). Without Au and Ag r²SCAN+rVV10's error is 32%, which would miss. The 31 on bare oxides and graphite were 18% off, which passes (rev-vdW-DF2 was 29% off, and misses). The 20 prefactors of desorption were 1.5 decades off, mostly too high, which only just passes, but is no better than guessing one value for all. The 16 free-energy barriers to a first reaction on metals were 26% off, mostly too low, which misses (rev-vdW-DF2 was 26% off, mostly too low, and misses). The 14 free-energy barriers to a layer's decomposition on metals were 51% off, mostly too high, which misses, and is no better than guessing one value for all (rev-vdW-DF2 was 50% off, and misses). The worst was four times too high, in a perfect layer that left its fragments no free site, and 3 more layers gave no value. The 10 chances that a precursor reacts at a collision were 4.2 decades off, too high in 8, which misses, and is no better than guessing one value for all (rev-vdW-DF2 was 4.0 decades off, too high in 8, and misses). About half of those references are our estimates from the dose that saturates a face, whereas the calculation is for its best site. The 12 chances that H₂ or CH₄ reacts at a collision with a metal were 1.6 decades off, too high in 12, which passes (rev-vdW-DF2 was 1.0 decades off, too high in 10, and passes). The 43 full layers' densities were 27% off, which misses. On metals the outcome was right for 42 of 43 molecules that react on heating, and 18 of 27 that leave whole, which misses. Another 5 of its slowest cases hadn't ended. No rate was checked for a precursor of Mo, Ru or Hf, on a native oxide, or for any precursor on a layer. The Si₃N₄ slab isn't in its lowest form. The values here count from the slab as it was prepared, unless they say otherwise.", "definitions": "Energies are electronic ones, in eV, with no zero-point term. A binding energy, a top and a reaction energy count from the surface and the molecule apart, and are negative where they lie lower. A reaction's top is its highest saddle, or what stands in for one, and its products may lie higher still. Its barrier is that top above the whole molecule's bound state, as it's given. No barrier was searched between that state and the gas or a path's start, so the desorption barrier is taken as the binding's size. A reaction's values are those of the site where its path was followed, and its product may lie lower at another. A table of the fastest reaction's rates takes each method's own fastest at each temperature. But on a layer each reaction's way in from the gas was followed too, and gives the top where it's the harder step. A layer's loss counts from the intact layer, with any co-reactant apart. It's that of one of the better-held molecules, so a weaker one may go sooner, and the last ones later. A method that has no value for it is given r²SCAN+rVV10's in the fates. Those and the uptakes are a freshly dosed layer's, before any co-reactant. A star marks what is bound to the surface, and ·H a molecule or ligand that has taken up a hydrogen.", "rates": {"about": "Rates are by transition-state theory, from each named method's energies on r²SCAN+rVV10's structures, with a value for each temperature. The spread is the range of the methods' logarithms. rev-vdW-DF2 and optB88-vdW are close kin, so their agreement shows little. Gases are ideal, with their translation, rigid rotation, symmetry number and spin. Calculated vibrations are r²SCAN+rVV10's harmonic ones, of the whole molecule and of the surface's light atoms that it engages. A small imaginary one counts as real, and any under 50 cm⁻¹ is raised to that. Estimated vibrations come from a rule of ours, which turns a gas's rigid motions into soft vibrations and is fitted to calculated ones, so their prefactors are only typical ones. On 919 calculated states, most of them outside that fit, it misses the free energy's thermal part by 12% on average (about 13-fold in a rate at 280 °C), and by far more with bulky ligands, so it's shifted to match a like calculated state where there is one. For a bulky precursor that is bonded or reacting on an insulator's layer, that shift instead comes from fits of ours to how tightly its structure is held, made on about 4,000 calculated states. With each face left out in turn, they miss those states' thermal part by 5% on average (about threefold in a rate at 250 °C). They're less sure in the most crowded states, and at a top that is no saddle. On a conductor's layer the same fits are used, and are less sure, since they were made on insulators. They're corrected there by half of their mean miss on the clean face, for that precursor or else for others. Every site is taken to cover 0.2 nm², to match the calculated one, to ignore its neighbours and to trap each molecule that strikes it while it's empty. Desorption follows from that by detailed balance. “At once” marks a constant over kT/h, about 10¹³ s⁻¹, where this theory fails and no spread is given. A reaction's rate is how fast an unreacted site is converted for good, if that were its only reaction. A product can fall back until its by-product leaves, or until a further step uses it up, which is assumed to take a second. Only the time that a site spends unreacted is counted, so a rate can exceed that step's. A layer's group that leaves as a molecule counts as lost only once it's in the gas. An H atom that splits off an arriving molecule on a metal is assumed not to return. The rate includes the wait for a molecule, so it can't exceed the collisions, and methods that all reach that limit may still differ on the barrier. Tunnelling, other conformers and a weakly bound molecule's free gliding are left out, so the spread isn't the whole error. These are single steps on an ideal face, and not rates of growth.", "celsius": [150, 250, 350], "pressures_Pa": {"precursor": 10, "inhibitor": 100, "co-reactant": 100}}, "surfaces": {"W(110)": {"is": "bare W(110)", "work_function_eV": {"r²SCAN+rVV10": 4.99}}, "Si₃N₄": {"is": "amorphous Si₃N₄ with 4.3 NH₂ and 4.3 NH per nm²", "note": "This is one patch of 1.2 nm² of one glass, whose sites differ from each other and from other patches'. Its top has tetrahedra that share an edge, which may be unusually reactive.", "slab's_band_edges_from_the_vacuum_eV": {"r²SCAN+rVV10": {"highest_filled": -4.53, "lowest_empty": -0.76}, "HSE06-D3(BJ)": {"highest_filled": -5.15, "lowest_empty": -0.75}}}}, "precursor_on_the_clean_surfaces": {"Si₃N₄": {"cell": "1.16 nm², 105 atoms before the gas, 1×1 k-points and 540 eV", "whole_molecule": {"held_by": "1 hydrogen bond between its O and the face's H", "shortest_distances_Å": {"its O to the face's H": 2.02}, "bader_charge_of_the_bound_molecule_e": 0.0, "binding_energy_eV": {"r²SCAN+rVV10": -1.04, "rev-vdW-DF2": -0.92, "optB88-vdW": -1.24, "HSE06-D3(BJ)": -1.2, "ωB97M-V": -1.17, "spread": "0.32 eV (31%)"}, "vibrations": "calculated", "desorption": {"log10_prefactor_per_second_at_250_C": 19.7, "log10_rate_constant_per_second": {"r²SCAN+rVV10": [8.5, 10.7, 12.1], "rev-vdW-DF2": [10.1, 11.9, "at once"], "optB88-vdW": [6.3, 8.8, 10.6], "HSE06-D3(BJ)": [6.7, 9.2, 10.9], "ωB97M-V": [7.0, 9.5, 11.1], "spread": [3.8, 3.1, null]}}}, "fastest_reaction_by_r²SCAN+rVV10_at_250_C": {"equation": "N–H* + Hf(MeCp)₂Me(OMe) → N–Hf(MeCp)₂Me* + MeOH", "sort": "exchange of its OMe with the face's N–H", "lengths_at_its_top_Å": {"N–H, parting": 1.39, "H–O, forming": 1.12, "Hf–N, forming": 2.31}, "reaction_energy_with_the_by_product_in_the_gas_eV": {"r²SCAN+rVV10": -0.12, "rev-vdW-DF2": -0.03, "optB88-vdW": -0.28, "HSE06-D3(BJ)": -0.44, "ωB97M-V": -0.35, "spread": "0.41 eV (342%)"}, "desorption_barrier_of_the_by_product_eV": {"r²SCAN+rVV10": 0.32, "rev-vdW-DF2": 0.24, "optB88-vdW": 0.33, "HSE06-D3(BJ)": 0.27, "ωB97M-V": 0.28, "spread": "0.09 eV (28%)"}, "vibrations": "calculated", "log10_prefactor_per_second_at_250_C": 10.8}, "other_reactions": [{"equation": "N–H* + Hf(MeCp)₂Me(OMe) → N–Hf(MeCp)₂(OMe)* + CH₄", "r²SCAN+rVV10": {"reaction_energy_with_the_by_product_in_the_gas_eV": -1.95}}]}}, "inhibitor_on_the_clean_surfaces": {"W(110)": {"cell": "1.13 nm², 64 atoms before the gas, 3×3 k-points and 510 eV", "whole_molecule": {"held_by": "2 bonds between its N and the face's W", "shortest_distances_Å": {"its N to the face's W": 2.38}, "its_most_stretched_bond": "Si–N, by 5%", "bader_charge_of_the_bound_molecule_e": -0.11, "binding_energy_eV": {"r²SCAN+rVV10": -1.95, "rev-vdW-DF2": -1.6, "optB88-vdW": -1.61, "spread": "0.35 eV (18%)"}, "vibrations": "calculated", "desorption": {"log10_prefactor_per_second_at_250_C": 20.9, "log10_rate_constant_per_second": {"r²SCAN+rVV10": [-1.4, 2.9, 5.7], "rev-vdW-DF2": [2.7, 6.2, 8.5], "optB88-vdW": [2.5, 6.1, 8.4], "spread": [4.1, 3.3, 2.8]}}}, "fastest_reaction_by_r²SCAN+rVV10_at_250_C": {"equation": "SiMe₂(NMe₂)₂ → C₆H₁₇N₂Si* + H*, by C–H scission", "sort": "scission of one of its C–H bonds", "lengths_at_its_top_Å": {"C–H, parting": 1.41}, "bader_charge_of_the_gas's_atoms_at_its_end_e": -0.96, "barrier_eV": {"r²SCAN+rVV10": 0.21, "rev-vdW-DF2": 0.23, "optB88-vdW": 0.34, "spread": "0.13 eV (62%)"}, "top_eV": {"r²SCAN+rVV10": -1.74, "rev-vdW-DF2": -1.37, "optB88-vdW": -1.27, "spread": "0.47 eV (27%)"}, "vibrations": "calculated and estimated", "log10_prefactor_per_second_at_250_C": 12.4}, "log10_rate_of_the_fastest_reaction_per_site_per_second": {"r²SCAN+rVV10": [5.3, 5.3, 5.2], "rev-vdW-DF2": [5.3, 5.3, 5.2], "optB88-vdW": [5.3, 5.3, 5.2], "spread": [0.0, 0.0, 0.0]}, "other_reactions": [{"equation": "SiMe₂(NMe₂)₂ → SiMe₂(NMe₂)* + NMe₂*", "doubts": ["Some of these results are doubtful; see the notes after them."], "r²SCAN+rVV10": {"top_eV": -1.76}, "notes_on_the_results": {"doubts": ["On its path the molecule comes near its periodic image, so the values include that contact.", "Its reaction energy is that of a lower form of the product, to which no way was calculated."]}}]}, "Si₃N₄": {"cell": "1.16 nm², 105 atoms before the gas, 1×1 k-points and 510 eV", "whole_molecule": {"held_by": "1 hydrogen bond between its N and the face's H", "shortest_distances_Å": {"its N to the face's H": 2.31}, "bader_charge_of_the_bound_molecule_e": 0.0, "binding_energy_eV": {"r²SCAN+rVV10": -0.75, "rev-vdW-DF2": -0.66, "optB88-vdW": -0.92, "HSE06-D3(BJ)": -0.81, "ωB97M-V": -0.87, "spread": "0.26 eV (35%)"}, "vibrations": "calculated", "desorption": {"log10_prefactor_per_second_at_250_C": 18.2, "log10_rate_constant_per_second": {"r²SCAN+rVV10": [10.6, 12.0, 13.0], "rev-vdW-DF2": [11.7, 12.9, "at once"], "optB88-vdW": [8.6, 10.4, 11.7], "HSE06-D3(BJ)": [9.9, 11.5, 12.5], "ωB97M-V": [9.2, 11.0, 12.1], "spread": [3.1, 2.5, null]}}}, "fastest_reaction_by_r²SCAN+rVV10_at_250_C": {"equation": "N–H* + SiMe₂(NMe₂)₂ → N–SiMe₂(NMe₂)* + HNMe₂", "sort": "exchange of its NMe₂ with the face's N–H", "lengths_at_its_top_Å": {"N–H, parting": 1.69, "H–N, forming": 1.07, "Si–N, forming": 2.45}, "barrier_eV": {"r²SCAN+rVV10": 1.43, "rev-vdW-DF2": 1.38, "optB88-vdW": 1.43, "HSE06-D3(BJ)": 1.43, "ωB97M-V": 1.49, "spread": "0.11 eV (8%)"}, "top_eV": {"r²SCAN+rVV10": 0.68, "rev-vdW-DF2": 0.72, "optB88-vdW": 0.5, "HSE06-D3(BJ)": 0.61, "ωB97M-V": 0.62, "spread": "0.22 eV (32%)"}, "reaction_energy_with_the_by_product_in_the_gas_eV": {"r²SCAN+rVV10": -0.47, "rev-vdW-DF2": -0.41, "optB88-vdW": -0.56, "HSE06-D3(BJ)": -0.62, "ωB97M-V": -0.55, "spread": "0.21 eV (45%)"}, "desorption_barrier_of_the_by_product_eV": {"r²SCAN+rVV10": 0.43, "rev-vdW-DF2": 0.41, "optB88-vdW": 0.52, "HSE06-D3(BJ)": 0.48, "ωB97M-V": 0.45, "spread": "0.11 eV (26%)"}, "vibrations": "calculated", "log10_prefactor_per_second_at_250_C": 11.3}, "log10_rate_of_the_fastest_reaction_per_site_per_second": {"r²SCAN+rVV10": [-10.9, -9.2, -8.0], "rev-vdW-DF2": [-11.4, -9.6, -8.3], "optB88-vdW": [-8.8, -7.5, -6.6], "HSE06-D3(BJ)": [-10.1, -8.6, -7.5], "ωB97M-V": [-10.3, -8.7, -7.6], "spread": [2.6, 2.1, 1.7]}}}, "inhibitor_layers": {"W(110)": {"form": "a layer of SiC₄H₁₂N and C₂H₆N from SiMe₂(NMe₂)₂, held by Si–W and N–W bonds (SiMe₂(NMe₂)₂ → SiC₄H₁₂N* + C₂H₆N*)", "molecules_in_the_cell": 2, "molecules_per_nm2": 1.3, "height_Å": 4.6, "bonds_to_the_face_of_its_largest_fragment": {"Si–W": {"for_each_molecule": 2.0, "mean_Å": 2.73}, "N–W": {"for_each_molecule": 1.0, "mean_Å": 2.28}}, "share_of_the_face_hidden_from_above": 0.83, "widest_opening_from_above_Å": 2.0, "widest_opening_with_one_missing_Å": 6.2, "energy_of_adding_the_first_eV": {"r²SCAN+rVV10": -3.34, "rev-vdW-DF2": -3.0, "optB88-vdW": -2.93, "spread": "0.41 eV (12%)"}, "loss_by_heat": {"equation": "C₄H₁₂NSi* → CH₃* + C₃H₉NSi*", "doubts": ["Only the scission of one of each molecule's Si–C bonds was searched. Its other bonds may part far sooner.", "Some of these results are doubtful; see the notes after them."], "top_eV": {"r²SCAN+rVV10": 0.74, "rev-vdW-DF2": 0.73, "optB88-vdW": 0.76, "spread": "0.03 eV (4%)"}, "reaction_energy_eV": {"r²SCAN+rVV10": 0.48, "rev-vdW-DF2": 0.46, "optB88-vdW": 0.49, "spread": "0.03 eV (6%)"}, "vibrations": "calculated and estimated", "log10_rate_of_crossing_its_top_per_molecule_per_second": {"r²SCAN+rVV10": [4.2, 5.9, 7.0], "rev-vdW-DF2": [4.4, 6.0, 7.1], "optB88-vdW": [4.0, 5.7, 6.9], "spread": [0.4, 0.3, 0.2]}, "notes_on_the_results": {"doubts": ["By r²SCAN+rVV10 at 250 °C its product mostly falls back, so its rate of crossing is an upper limit on its decomposing by this path.", "In C₄H₁₂NSi* → CH₃* + C₃H₉NSi* nothing was followed to the gas. Its products lie where the path ended, which may be far above their lowest places. So the molecule may decompose nearly as fast as it crosses that top."]}}, "loss_by_H₂O": {"equation": "C₄H₁₂NSi* + H₂O → C₄H₁₃NOSi + H*", "doubts": ["Some of these results are doubtful; see the notes after them."], "top_eV": {"r²SCAN+rVV10": -0.08, "rev-vdW-DF2": 0.04, "optB88-vdW": 0.07, "spread": "0.15 eV"}, "reaction_energy_with_the_by_product_in_the_gas_eV": {"r²SCAN+rVV10": 0.48, "rev-vdW-DF2": 0.45, "optB88-vdW": 0.45, "spread": "0.03 eV (6%)"}, "vibrations": "calculated", "log10_rate_per_molecule_per_second": {"r²SCAN+rVV10": [-5.7, -0.9, 2.3], "rev-vdW-DF2": [-2.1, 1.9, 2.4], "optB88-vdW": [-2.4, 1.7, 2.1], "spread": [3.6, 2.8, 0.3]}, "notes_on_the_results": {"doubts": ["Its path passes through a minimum at -1.71 eV in r²SCAN+rVV10, and its rate includes the wait there, with another state's vibrations standing in for that minimum's.", "The layer is crowded, in that its weakest molecule gains 0.4 eV less than a lone one in r²SCAN+rVV10. Any one molecule's loss can relieve that, so a fast loss may only thin the layer."]}}}, "Si₃N₄": {"no_layer": "No layer was built, since by r²SCAN+rVV10 the whole molecule leaves within a second even at 100 °C, and no reaction that was found would leave a lasting product within an hour at 1 kPa and up to 400 °C."}}, "precursor_on_a_full_layer": {"W(110)": {"note": "These take the layer as given, though r²SCAN+rVV10 doesn't show it to stay at 150 or 250 or 350 °C.", "whole_molecule": {"held_by": "no bond or hydrogen bond, going by distances", "shortest_distances_Å": {"its H to an inhibitor's H": 2.01}, "height_of_its_Hf_above_the_undisturbed_layer's_highest_heavy_atom_Å": 3.2, "bader_charge_of_the_bound_molecule_e": -0.01, "binding_energy_eV": {"r²SCAN+rVV10": -0.79, "rev-vdW-DF2": -0.67, "optB88-vdW": -0.97, "spread": "0.30 eV (38%)"}, "vibrations": "estimated", "desorption": {"log10_prefactor_per_second_at_250_C": 18.8, "log10_rate_constant_per_second": {"r²SCAN+rVV10": [10.6, 12.2, "at once"], "rev-vdW-DF2": [12.1, "at once", "at once"], "optB88-vdW": [8.6, 10.5, 11.8], "spread": [3.5, null, null]}}}, "fastest_reaction_by_r²SCAN+rVV10_at_250_C": {"equation": "Hf(MeCp)₂Me(OMe) → C₁₄H₁₉HfO* + H*, by C–H scission", "doubts": ["Some of these results are doubtful; see the notes after them."], "sort": "scission of one of its C–H bonds", "lengths_at_its_top_Å": {"C–H, parting": 1.61}, "barrier_eV": {"r²SCAN+rVV10": 1.32, "rev-vdW-DF2": 1.35, "optB88-vdW": 1.43, "spread": "0.11 eV (8%)"}, "reaction_energy_eV": {"r²SCAN+rVV10": -0.57, "rev-vdW-DF2": -0.23, "optB88-vdW": -0.44, "spread": "0.34 eV (60%)"}, "vibrations": "estimated", "log10_prefactor_per_second_at_250_C": 10.6, "notes_on_the_results": {"doubts": ["By r²SCAN+rVV10 at 250 °C its H could return within a second, so its rate holds only if that H is carried off.", "The search moved inhibitors by up to 2.6 Å across the face, and the energies include that. No barrier to those moves was calculated, so the layer may block more than this shows."]}}, "log10_rate_of_the_fastest_reaction_per_site_per_second": {"r²SCAN+rVV10": [-9.2, -8.3, -7.6], "rev-vdW-DF2": [-10.9, -9.7, -8.8], "optB88-vdW": [-8.5, -7.7, -7.1], "spread": [2.4, 2.0, 1.7]}, "other_reactions": [{"equation": "Hf(MeCp)₂Me(OMe) → Hf(MeCp)₂(OMe)* + Me*", "doubts": ["Some of these results are doubtful; see the notes after them."], "r²SCAN+rVV10": {"reaction_energy_eV": 0.58}, "notes_on_the_results": {"doubts": ["At 250 °C its product mostly falls back.", "Its saddle wasn't followed down to the reactants and the products.", "Its product has a HfC₁₃H₁₇O with no bond to the face or the layer. Whether that would stay wasn't calculated.", "The search moved inhibitors by up to 2.5 Å across the face, and the energies include that. No barrier to those moves was calculated, so the layer may block more than this shows."]}}]}}, "precursor_on_a_layer_with_one_molecule_missing": {"W(110)": {"note": "These take the layer as given, though r²SCAN+rVV10 doesn't show it to stay at 150 or 250 or 350 °C.", "whole_molecule": {"held_by": "bonding of its Hf to the face's W, bonding of its O to the face's W, bonding of its C to the face's W and bonding of its H to the face's W", "shortest_distances_Å": {"its C to the face's W": 2.28, "its O to the face's W": 2.13, "its Hf to the face's W": 2.85}, "height_of_its_Hf_above_the_undisturbed_layer's_highest_heavy_atom_Å": -0.9, "bader_charge_of_the_bound_molecule_e": -1.08, "binding_energy_eV": {"r²SCAN+rVV10": -1.98, "rev-vdW-DF2": -1.49, "optB88-vdW": -1.45, "spread": "0.53 eV (27%)"}, "vibrations": "estimated", "desorption": {"log10_prefactor_per_second_at_250_C": 21.5, "log10_rate_constant_per_second": {"r²SCAN+rVV10": [-2.0, 2.5, 5.5], "rev-vdW-DF2": [3.8, 7.2, 9.5], "optB88-vdW": [4.2, 7.5, 9.8], "spread": [6.2, 5.0, 4.3]}}}, "reactions": "No further reaction was searched, since in the learned potential the precursor reacts freely with the face itself. The products of scission of its Hf–Me bond didn't keep their bonds as DFT relaxed them."}}, "comparison": {"about": "These are calculated steps on ideal slabs, and no forecast of whether or where a film grows, even where the methods agree. A rule that we built on such steps called 22 of 50 published cases of selective deposition rightly (44%), where always saying “no selectivity” gets 25. What follows comes from the same states as the rates above. The precursor's uptake is how often an empty site gains it for at least a second. Where the bound molecule stays that long, every collision is assumed to count, less any that a calculated saddle before that state turns back. Otherwise it's the collisions times the chance of its likeliest reaction that leaves its central atom there. It has a range where a product can fall back or carry that atom off, or where the whole molecule, if it ignored its neighbours, would fill most sites but leaves within a second, as the further step that uses that state up takes a second or no time. Where r²SCAN+rVV10 has a by-product leave within that second, its calculated exit is the further step, and gives no range. By our own criterion the inhibitor stays where a lone molecule takes the layer's form within 100 s at 100 Pa, and then can't return to the gas within a second. A form that loses an H to a metal, or an acidic one to a bare metallic nitride's N or a metal's adsorbed O (whose hop to the metal is assumed), stays instead unless it's over 0.2 eV uphill in free energy, with that H adsorbed or gone as H₂ at 0.1 Pa, and always where we lack the H's energy. The layer is then taken to be complete, unless heat removes one of its molecules, or takes one over the top of a scission on a metal (other than a β hydrogen's), within a second, which may only thin it, and the precursor then has no rate. Nor has it where a form that wouldn't last crosses such a top, or loses one of two fragments other than H, sooner than it returns to the gas. Otherwise, where no form stays the surface is taken to be clean, though a few molecules may still break there, and where only another form does, whose layer wasn't calculated, the precursor has no rate. A layer is full by our own cut-off on what a further molecule gains, and a missing molecule's site is as it was before the inhibitor came. Further bonds, cross-links and reactions of a molecule's leftover ligands are left out, and only a few sorts of loss were searched. A form that has given off a by-product is assumed not to return, though on a hydroxylated oxide it might, by taking a neighbouring OH's proton.", "the_inhibitor's_fate": {"W(110)": {"note": "These leave out a possible way of decomposing, which wasn't searched.", "r²SCAN+rVV10": ["thins or decomposes", "thins or decomposes", "thins or decomposes"], "rev-vdW-DF2": ["thins or decomposes", "thins or decomposes", "thins or decomposes"], "optB88-vdW": ["thins or decomposes", "thins or decomposes", "thins or decomposes"]}, "Si₃N₄": {"r²SCAN+rVV10": ["reacts too slowly to stay", "reacts too slowly to stay", "reacts too slowly to stay"], "rev-vdW-DF2": ["reacts too slowly to stay", "reacts too slowly to stay", "reacts too slowly to stay"], "optB88-vdW": ["reacts too slowly to stay", "reacts too slowly to stay", "reacts too slowly to stay"], "HSE06-D3(BJ)": ["reacts too slowly to stay", "reacts too slowly to stay", "reacts too slowly to stay"], "ωB97M-V": ["reacts too slowly to stay", "reacts too slowly to stay", "reacts too slowly to stay"]}}, "log10_of_the_precursor's_uptake_on_W(110)_over_that_on_Si₃N₄": {"without the inhibitor": {"r²SCAN+rVV10": [8.5, 8.6, 8.6], "rev-vdW-DF2": [10.3, 10.1, 9.9], "optB88-vdW": [6.7, 7.1, 7.4], "spread": [3.6, 3.0, 2.5]}}, "at_250_C": {"the inhibitor": "By r²SCAN+rVV10, on W(110) the inhibitor thins or decomposes, and on Si₃N₄ it reacts too slowly to stay. On W(110) heat breaks up a better-held molecule of the layer in very roughly 10^-6 s (C₄H₁₂NSi* → CH₃* + C₃H₉NSi*, +0.5 eV), though its fragments may rejoin. What that leaves can differ from the calculated gap. On W(110) H₂O removes a better-held molecule of the layer in about 10^1 s (C₄H₁₂NSi* + H₂O → C₄H₁₃NOSi + H*, +0.5 eV), which may only thin it, as it's crowded. What that leaves can differ from the calculated gap.", "without the inhibitor": "By r²SCAN+rVV10, on W(110) the precursor binds by 3.1 eV and stays, and is assumed to be taken up at every collision, which is an upper limit, as any barrier on its way in is left out. On W(110) its bound state already has a bond far longer than in the gas, and so is partly reacted. On Si₃N₄ the precursor is taken up by reacting (N–H* + Hf(MeCp)₂Me(OMe) → N–Hf(MeCp)₂Me* + MeOH), at about 10^-5 s⁻¹. Its calculated uptake is at least tenfold faster on W(110) by all 3 methods."}}, "run_times": {"about": "Measured hours of all the calculations that this pair draws on, most of which other records share. A card is a GPU.", "programs": ["dft", "dft", "PET-MAD-S 1.6.0", "simple-dftd3 1.7"], "r²SCAN+rVV10": {"core_hours": 1600.8, "card_hours": 0.62}, "rev-vdW-DF2": {"core_hours": 156.74}, "optB88-vdW": {"core_hours": 169.24}, "HSE06-D3(BJ)": {"core_hours": 0.1, "card_hours": 0.07}, "ωB97M-V": {"core_hours": 0.25, "card_hours": 0.14}, "searches, and other runs": {"core_hours": 469.37, "card_hours": 0.18}}}